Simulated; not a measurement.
{"material": "Sn(100) on LaInO₃(100) (orthorhombic perovskite structure)", "family": "metal films on oxides and halides", "design": {"metal": "Sn(100)", "substrate": "LaInO3(100)"}, "interface": "Sn(100) on LaInO₃(100) (orthorhombic perovskite structure)", "metal_structure": "β-tin", "model": "A clean film on a clean face, at 0 K. It is strained to a common cell with at least six of its atoms to a layer, and never to a smaller one or a multiple of that, even where the two lattices match, so it usually meets the face at many different sites. The work of adhesion is the work to part them, or twice the metal's surface energy if that is less. The contact angle follows from it by the Young–Dupré equation.", "method": "r²SCAN+rVV10 with PAW at 450 eV, in the DFT code. The learned potential PET-MAD searched for the face's reconstruction and the film's placing, and DFT relaxed the lowest that it found, with the ceramic's lower half held and the film's outer layers rigid. There is no dipole correction. Each material's crystal and surface energy, and an insulator's band edges, were calculated once beforehand, and aren't among this design's timed runs.", "check_against_measurements": {"summary": "The work of adhesion was compared with published wetting, mostly read at second hand (Harding 1970, Ogino 1973, Li 1992, Gladkikh 2015, and others). Nearly all is of liquid drops, whose works were divided by 0.78, the median ratio of the liquids' measured tensions to the calculated surface energies. On 46 pairs, changes were 0.73 J/m² off, against 0.84 for predicting none, but changes of substrate alone were no better than predicting none, and Fe, Co and Ni on silica came out about 1 J/m² too low. So the least change is supported only for a change of metal. A single contact angle, fitted to all pairs, does better, at 0.60. Pairs that reacted in the laboratory were left out, though some are allowed here, such as Ti on MgO. The angle was not scored, and the height and the barrier are unchecked. Three pairs that were found later, on Y₂O₃ and BaTiO₃, were missed by 0.4 to 0.6 J/m², and leave those figures nearly as they are. Only 16 of the listed crystals were compared, so the rest are unchecked, as are films of Sb, Bi and compounds.", "properties": {"work of adhesion": {"bar": "missed, with an error in a change of 0.73 J/m² where at most 0.45 was allowed, and 73% of signs right where 80% were needed", "least_change_taken_as_resolved": "0.8 J/m²"}}, "failed": {"a work of adhesion's change between two substrates": "an error in a change of 0.68 J/m², against a bar of 0.45 and 0.60 for predicting no change"}}, "work_of_adhesion_J_per_m2": 1.0, "work_to_part_J_per_m2": 1.0, "work_to_part_before_sides_relax_J_per_m2": 1.45, "work_to_part_by_PET_MAD_J_per_m2": 0.72, "given_back_as_sides_relax_J_per_m2": {"film": 0.12, "ceramic": 0.33}, "contact_angle_degrees": 47, "metal_surface_energy_J_per_m2": 0.59, "ceramic_surface_energy_mean_of_both_faces_J_per_m2": 1.37, "first_layer_above_highest_ceramic_atom_angstrom": 2.05, "first_layer_to_nearest_ceramic_atom": {"Sn–O": {"least_angstrom": 2.13, "mean_angstrom": 2.94, "film_atoms": 10, "film_atoms_near_the_least": 4, "near_means_within_angstrom": 0.35}, "Sn–La": {"least_angstrom": 3.51, "mean_angstrom": 3.77, "film_atoms": 10, "film_atoms_near_the_least": 6, "near_means_within_angstrom": 0.35}, "Sn–In": {"least_angstrom": 3.06, "mean_angstrom": 3.57, "film_atoms": 10, "film_atoms_near_the_least": 4, "near_means_within_angstrom": 0.35}}, "in_the_top_angstrom_of_a_cell_of_the_bare_face": "3 O, 1 La and 2 In", "area_angstrom2": 94.0, "film_principal_strains": [0.042, -0.0255], "angle_as_laid_between_film_shortest_in_plane_bond_and_face_shortest_repeat_degrees": 16.0, "k_mesh": [5, 2, 1], "electron_barrier_with_HSE06_edges_eV": 1.35, "ceramic_HSE06_gap_on_its_mesh_eV": 4.39, "barrier_range_over_the_middle_atoms_eV": 0.33, "barrier_definition": "The bulk's HSE06 conduction edge, lined up on the electrostatic potential at the slab's middle atoms, less the slab's r²SCAN+rVV10 Fermi level. The range is the span of those atoms' line-ups. That span is between single sites of a thin, relaxed slab, and isn't the mean's error. In 173 test designs the innermost atoms alone moved the mean by at most about 0.25 eV.", "bulk_HSE06_and_r2SCAN_edges_seconds_on_16_CPUs": 162, "crystals": ["LaInO₃ is indexed in Pnma, with a = 5.934 Å, b = 8.219 Å, c = 5.718 Å, as DFT relaxed it. It started from the Crystallography Open Database's entry 2013696, which PET-MAD relaxed first."], "structure_relaxed_by_PET_MAD": {"cell_angstrom": [[0.0, 5.718, 0.0], [-16.438, 0.0, 0.0], [0.0, 0.0, 32.751]], "elements": ["O", "O", "O", "O", "La", "La", "O", "O", "In", "In", "In", "In", "O", "O", "La", "La", "O", "O", "O", "O", "O", "O", "O", "O", "La", "La", "O", "O", "In", "In", "In", "In", "O", "O", "La", "La", "O", "O", "O", "O", "O", "O", "O", "O", "La", "La", "O", "O", "In", "In", "In", "In", "O", "O", "La", "La", "O", "O", "O", "O", "O", "O", "O", "O", "La", "La", "O", "O", "In", "In", "In", "In", "O", "O", "La", "La", "O", "O", "O", "O", "Sn", "Sn", "Sn", "Sn", "Sn", "Sn", "Sn", "Sn", "Sn", "Sn", "Sn", "Sn", "Sn", "Sn", "Sn", "Sn", "Sn", "Sn", "Sn", "Sn", "Sn", "Sn", "Sn", "Sn", "Sn", "Sn", "Sn", "Sn", "Sn", "Sn", "Sn", "Sn", "Sn", "Sn", "Sn", "Sn", "Sn", "Sn", "Sn", "Sn"], "positions_angstrom": [[-4.254, 1.949, 5.5], [-12.473, 1.949, 5.5], [-8.079, 1.949, 5.5], [-16.298, 1.949, 5.5], [-2.056, 2.728, 6.146], [-10.276, 2.728, 6.146], [-6.166, 5.07, 6.036], [-14.385, 5.07, 6.036], [-16.324, 0.088, 6.436], [-8.105, 0.088, 6.436], [-4.227, 0.088, 6.436], [-12.446, 0.088, 6.436], [-2.057, 0.398, 6.503], [-10.276, 0.398, 6.503], [-6.167, 2.8, 6.546], [-14.386, 2.8, 6.546], [-3.632, 4.03, 7.494], [-11.851, 4.03, 7.494], [-0.48, 4.03, 7.493], [-8.699, 4.03, 7.493], [-4.57, 1.062, 8.282], [-12.79, 1.062, 8.282], [-7.757, 1.064, 8.28], [-15.976, 1.064, 8.28], [-2.056, 5.594, 8.975], [-10.276, 5.594, 8.975], [-6.165, 3.534, 9.017], [-14.384, 3.534, 9.017], [-16.404, 2.884, 9.302], [-8.184, 2.884, 9.302], [-4.146, 2.883, 9.303], [-12.365, 2.883, 9.303], [-2.055, 2.26, 9.425], [-10.274, 2.26, 9.425], [-6.165, 0.092, 9.75], [-14.384, 0.092, 9.75], [-3.622, 4.599, 10.513], [-11.841, 4.599, 10.513], [-0.487, 4.599, 10.513], [-8.706, 4.599, 10.513], [-4.532, 1.78, 11.173], [-12.837, 1.766, 11.154], [-7.715, 1.768, 11.138], [-16.013, 1.788, 11.197], [-2.046, 2.964, 11.912], [-10.277, 2.967, 11.982], [-6.134, 5.112, 12.143], [-14.418, 5.098, 12.137], [-0.016, 0.008, 12.343], [-8.218, 0.022, 12.279], [-4.082, 0.007, 12.317], [-12.342, 0.016, 12.302], [-2.046, 0.666, 12.6], [-10.282, 0.636, 12.5], [-6.154, 2.765, 12.664], [-14.385, 2.761, 12.696], [-3.564, 3.966, 13.525], [-11.904, 3.974, 13.435], [-0.535, 3.964, 13.546], [-8.675, 4.009, 13.456], [-4.536, 1.154, 14.147], [-12.892, 1.164, 14.113], [-7.683, 1.179, 14.071], [-15.996, 1.132, 14.22], [-2.081, 5.643, 14.925], [-10.227, 5.693, 14.852], [-6.164, 3.472, 14.992], [-14.387, 3.488, 15.052], [-0.03, 2.893, 15.405], [-8.27, 2.895, 15.332], [-4.096, 2.882, 15.384], [-12.259, 2.892, 15.322], [-2.058, 2.198, 15.879], [-10.266, 2.265, 15.131], [-6.185, 5.733, 15.492], [-14.35, 5.73, 15.593], [-3.896, 4.845, 16.27], [-12.012, 4.871, 16.19], [-0.343, 4.815, 16.356], [-8.42, 4.881, 16.223], [-17.469, 4.875, 18.375], [-20.587, 4.849, 18.395], [-24.971, 4.865, 18.376], [-27.932, 4.855, 18.254], [-30.89, 4.864, 19.021], [-18.473, 2.028, 18.245], [-21.59, 1.999, 18.249], [-24.507, 2.003, 18.218], [-28.693, 1.99, 18.249], [-31.69, 2.039, 18.29], [-15.572, 2.012, 21.289], [-18.765, 2.005, 21.403], [-22.024, 2.011, 21.241], [-25.334, 2.024, 21.223], [-28.613, 2.03, 21.259], [-16.664, 4.873, 21.419], [-19.842, 4.866, 21.446], [-23.131, 4.871, 21.403], [-26.375, 4.882, 21.422], [-29.491, 4.89, 21.541], [-17.307, 4.871, 24.318], [-20.594, 4.871, 24.318], [-23.882, 4.871, 24.318], [-27.17, 4.871, 24.318], [-30.457, 4.871, 24.318], [-18.129, 2.013, 24.318], [-21.416, 2.013, 24.318], [-24.704, 2.013, 24.318], [-27.992, 2.013, 24.318], [-31.279, 2.013, 24.318], [-15.663, 2.013, 27.251], [-18.95, 2.013, 27.251], [-22.238, 2.013, 27.251], [-25.526, 2.013, 27.251], [-28.813, 2.013, 27.251], [-16.485, 4.872, 27.251], [-19.772, 4.872, 27.251], [-23.06, 4.872, 27.251], [-26.348, 4.872, 27.251], [-29.635, 4.872, 27.251]]}, "structure_relaxed_by_DFT": {"cell_angstrom": [[0.0, 5.718, 0.0], [-16.438, 0.0, 0.0], [0.0, 0.0, 32.751]], "elements": ["O", "O", "O", "O", "La", "La", "O", "O", "In", "In", "In", "In", "O", "O", "La", "La", "O", "O", "O", "O", "O", "O", "O", "O", "La", "La", "O", "O", "In", "In", "In", "In", "O", "O", "La", "La", "O", "O", "O", "O", "O", "O", "O", "O", "La", "La", "O", "O", "In", "In", "In", "In", "O", "O", "La", "La", "O", "O", "O", "O", "O", "O", "O", "O", "La", "La", "O", "O", "In", "In", "In", "In", "O", "O", "La", "La", "O", "O", "O", "O", "Sn", "Sn", "Sn", "Sn", "Sn", "Sn", "Sn", "Sn", "Sn", "Sn", "Sn", "Sn", "Sn", "Sn", "Sn", "Sn", "Sn", "Sn", "Sn", "Sn", "Sn", "Sn", "Sn", "Sn", "Sn", "Sn", "Sn", "Sn", "Sn", "Sn", "Sn", "Sn", "Sn", "Sn", "Sn", "Sn", "Sn", "Sn", "Sn", "Sn"], "positions_angstrom": [[-4.254, 1.949, 5.5], [-12.473, 1.949, 5.5], [-8.079, 1.949, 5.5], [-16.298, 1.949, 5.5], [-2.056, 2.728, 6.146], [-10.276, 2.728, 6.146], [-6.166, 5.07, 6.036], [-14.385, 5.07, 6.036], [-16.324, 0.088, 6.436], [-8.105, 0.088, 6.436], [-4.227, 0.088, 6.436], [-12.446, 0.088, 6.436], [-2.057, 0.398, 6.503], [-10.276, 0.398, 6.503], [-6.167, 2.8, 6.546], [-14.386, 2.8, 6.546], [-3.632, 4.03, 7.494], [-11.851, 4.03, 7.494], [-0.48, 4.03, 7.493], [-8.699, 4.03, 7.493], [-4.57, 1.062, 8.282], [-12.79, 1.062, 8.282], [-7.757, 1.064, 8.28], [-15.976, 1.064, 8.28], [-2.056, 5.594, 8.975], [-10.276, 5.594, 8.975], [-6.165, 3.534, 9.017], [-14.384, 3.534, 9.017], [-16.404, 2.884, 9.302], [-8.184, 2.884, 9.302], [-4.146, 2.883, 9.303], [-12.365, 2.883, 9.303], [-2.055, 2.26, 9.425], [-10.274, 2.26, 9.425], [-6.165, 0.092, 9.75], [-14.384, 0.092, 9.75], [-3.622, 4.599, 10.513], [-11.841, 4.599, 10.513], [-0.487, 4.599, 10.513], [-8.706, 4.599, 10.513], [-4.561, 1.777, 11.147], [-12.83, 1.771, 11.14], [-7.728, 1.772, 11.129], [-15.996, 1.778, 11.164], [-2.048, 2.977, 11.93], [-10.276, 2.975, 11.994], [-6.146, 5.128, 12.145], [-14.406, 5.118, 12.136], [-0.02, 0.019, 12.324], [-8.227, 0.032, 12.276], [-4.084, 0.026, 12.3], [-12.332, 0.031, 12.293], [-2.051, 0.679, 12.554], [-10.281, 0.647, 12.484], [-6.164, 2.779, 12.647], [-14.396, 2.776, 12.664], [-3.604, 3.998, 13.475], [-11.887, 4.008, 13.432], [-0.501, 3.987, 13.498], [-8.67, 4.029, 13.455], [-4.568, 1.174, 14.111], [-12.871, 1.186, 14.094], [-7.711, 1.194, 14.062], [-15.975, 1.153, 14.159], [-2.086, 5.671, 14.91], [-10.235, 5.696, 14.851], [-6.16, 3.429, 15.004], [-14.394, 3.464, 15.033], [-0.056, 2.896, 15.357], [-8.279, 2.901, 15.325], [-4.062, 2.906, 15.318], [-12.262, 2.908, 15.293], [-2.063, 2.218, 15.554], [-10.272, 2.272, 15.102], [-6.18, 5.72, 15.424], [-14.375, 5.721, 15.499], [-3.902, 4.838, 16.255], [-12.036, 4.866, 16.178], [-0.339, 4.81, 16.328], [-8.409, 4.876, 16.219], [-17.559, 4.803, 18.313], [-20.732, 4.837, 18.395], [-24.949, 4.855, 18.379], [-27.948, 4.859, 18.256], [-30.933, 4.858, 19.049], [-18.468, 1.953, 18.437], [-21.604, 1.985, 18.254], [-24.566, 1.985, 18.245], [-28.63, 1.99, 18.243], [-31.653, 2.033, 18.238], [-15.691, 1.967, 21.182], [-18.831, 1.967, 21.329], [-22.119, 1.969, 21.174], [-25.404, 1.989, 21.149], [-28.682, 1.994, 21.183], [-16.723, 4.826, 21.325], [-19.815, 4.828, 21.359], [-23.052, 4.832, 21.24], [-26.339, 4.851, 21.379], [-29.394, 4.854, 21.489], [-17.292, 4.842, 24.22], [-20.58, 4.842, 24.22], [-23.868, 4.842, 24.22], [-27.155, 4.842, 24.22], [-30.443, 4.842, 24.22], [-18.114, 1.984, 24.22], [-21.402, 1.984, 24.22], [-24.69, 1.984, 24.22], [-27.977, 1.984, 24.22], [-31.265, 1.984, 24.22], [-15.649, 1.984, 27.154], [-18.936, 1.984, 27.154], [-22.224, 1.984, 27.154], [-25.512, 1.984, 27.154], [-28.799, 1.984, 27.154], [-16.47, 4.842, 27.154], [-19.758, 4.842, 27.154], [-23.046, 4.842, 27.154], [-26.334, 4.842, 27.154], [-29.621, 4.842, 27.154]]}, "run_times": ["search of a film's placings with PET-MAD (120 atoms): 68 s on 16 vCPUs (AMD EPYC).", "r²SCAN+rVV10 relaxation of a slab, 5 runs (40 to 120 atoms): 42 to 762 s each on 16 vCPUs (AMD EPYC, Intel Xeon).", "r²SCAN+rVV10 levels of a slab (120 atoms): 138 s on 16 vCPUs (AMD EPYC)."]}